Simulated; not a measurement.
{"formula": "YUSi2O8", "space_group": "I-4m2", "property": "altermagnetism and spin splitting", "method": {"name": "r²SCAN+U (U = 1 eV on uranium)", "program": "dft", "known_error": "Its classing of a given order agreed with a second analysis for all 137 antiferromagnets in our tests, so it is as sure as the calculated order and structure."}, "notes": ["These values belong to the calculated collinear order, which may well not be the real one, and another order would have others.", "In the calculated order, spins are opposed in half of the U–U pairs at 5.76 Å and in all at 6.16 Å. The real crystal's pattern can be another.", "The values leave out spin–orbit coupling.", "The remaining notes are on the crystal's structure and ground state.", "The moments on uranium are the spins alone, without the orbital moment, which opposes the spin and is usually as large or larger. The real moments on uranium, and their order, may be quite different, or they may vanish.", "In our tests on UO₂, CeO₂ and CeF₃, the gap in r²SCAN+U was about 1 to 3 eV too narrow (against the measured gaps in Chen and Kaltsoyannis, J. Phys. Chem. C 126, 11426, 2022; Lukens et al., Chemical Science, 2023; and Itoh et al., Journal of Luminescence, 2009).", "With spin–orbit coupling a gap in r²SCAN+U is usually too narrow, so it needn't be nearer the real one than the gap without.", "r²SCAN+U can choose the wrong magnetic order, or give one to a crystal that really has none."], "caution": "The crystal's structure or ground state is in some doubt; see the notes after the results.", "values": {"is_altermagnet": false, "largest_spin_moment_within_a_sphere_μB": 0.9}, "structure": {"cell": {"a": 6.882, "c": 6.164}, "sites": [["Y", "2a", 0, 0, 0], ["U", "2c", 0, 0.5, 0.25], ["Si", "2b", 0, 0, 0.5], ["Si", "2d", 0, 0.5, 0.75], ["O", "8i", 0.1839, 0, 0.668], ["O", "8i", 0.3224, 0, 0.0759]], "relaxed_in": "r²SCAN+U (U = 1 eV on uranium)", "starting_structure": "a calculated one from the Alexandria database"}, "ground_state": {"method": "r²SCAN+U", "program": "dft", "energy_above_hull_meV_per_atom": 10, "magnetic_order": "antiferromagnetic", "kind_of_order_is_decided_in_this_method": false}, "notes_on_the_results": {"notes": ["It isn't an altermagnet, since a translation takes one spin's atoms to the other's, which makes the two spins' bands the same at every k-point. None of the orders that were searched is one.", "The remaining notes are on the crystal's structure and ground state.", "The magnetic order is undecided, since the lowest states are too close to rank with confidence.", "The gap depends on the order: in r²SCAN+U and on the same k-points, another state, with a net moment of 1.0 μB per formula unit, has a gap that is 0.15 eV narrower."]}}